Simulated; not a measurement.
{"formula": "AlSnSe2", "space_group": "I4/mcm", "property": "Seebeck coefficient against doping and temperature", "of": {"carriers": "holes"}, "method": {"name": "Boltzmann equation at a constant relaxation time, on r²SCAN's bands with spin–orbit coupling and without rVV10", "program": "The DFT code and BoltzTraP2 26.3.1", "known_error": "In our tests on six undoped semimetals at 300 K, it had the wrong sign in four, and missed the measured coefficients by 9 to 177 μV/K. In later tests with the DFT code on ScAs and WSi₂, whose bands overlap by over 1 eV, it had the right signs, and missed their small coefficients by up to 7 μV/K. Our only test on a doped crystal whose bands overlap by over 0.1 eV in r²SCAN was Cu₃SbSe₄, which is really a semiconductor, and there it missed measured coefficients by up to 340 μV/K."}, "notes": ["Each mass is that of one parabolic band with as many holes and the same conductivity or Seebeck coefficient. Those are of the holes alone, and count the undoped crystal's own among them.", "The values without an axis are for grains of all orientations side by side.", "While one sign of carrier conducts, the coefficient depends on how the relaxation time changes with energy, and not on its length. The second set of values has scattering in proportion to the density of states, which in doped crystals missed measurements by more, nearly always falling short, and sometimes had the wrong sign. Among undoped semimetals it had the measured sign in CoSi, NbP, NbAs, TaAs and ScAs, but on r²SCAN's bands not in Fe₂VAl.", "Doping only moves the Fermi level in the static crystal's bands, which is crude at 10²¹ per cm³. Phonon drag and polarons are left out, and whether the crystal can be so doped or so heated isn't calculated."], "caution": "Some of these results are doubtful; see the notes after them.", "structure": {"cell": {"a": 8.138, "c": 6.295}, "sites": [["Al", "4b", 0, 0.5, 0.25], ["Sn", "4c", 0, 0, 0], ["Se", "8h", 0.1591, 0.6591, 0]], "relaxed_in": "r²SCAN+rVV10", "starting_structure": "a calculated one from the Alexandria database"}, "values": {"net_doping_per_cm3": [1e+18, 1e+19, 1e+20, 1e+21], "seebeck_coefficient_microvolt_per_K": {"300 K": [-5, -5, -5, -3], "600 K": [-7, -7, -7, -7], "900 K": [-8, -8, -9, -10]}, "seebeck_coefficient_with_scattering_by_density_of_states_microvolt_per_K": {"300 K": [27, 27, 28, 20], "600 K": [40, 40, 41, 38], "900 K": [53, 53, 53, 51]}, "seebeck_coefficient_by_axis_microvolt_per_K": {"a": {"300 K": [-35, -35, -36, -35], "600 K": [-59, -59, -60, -68], "900 K": [-78, -78, -79, -95]}, "c": {"300 K": [7, 7, 7, 4], "600 K": [14, 14, 13, 7], "900 K": [18, 18, 18, 10]}}, "conductivity_over_relaxation_time_1e18_per_ohm_m_s": {"300 K": [250, 250, 250, 230], "600 K": [250, 250, 240, 230], "900 K": [240, 240, 240, 230]}, "conductivity_over_relaxation_time_by_axis_1e18_per_ohm_m_s": {"a": {"300 K": [110, 100, 100, 65], "600 K": [100, 100, 100, 66], "900 K": [100, 100, 98, 67]}, "c": {"300 K": [530, 530, 540, 570], "600 K": [530, 530, 540, 570], "900 K": [530, 530, 530, 560]}}, "undoped_seebeck_coefficient_microvolt_per_K": {"300 K": -5, "600 K": -7, "900 K": -8}, "undoped_seebeck_coefficient_with_scattering_by_density_of_states_microvolt_per_K": {"300 K": 27, "600 K": 40, "900 K": 53}, "undoped_seebeck_coefficient_by_axis_microvolt_per_K": {"a": {"300 K": -35, "600 K": -59, "900 K": -78}, "c": {"300 K": 7, "600 K": 14, "900 K": 18}}, "undoped_conductivity_over_relaxation_time_1e18_per_ohm_m_s": {"300 K": 250, "600 K": 250, "900 K": 240}, "undoped_conductivity_over_relaxation_time_by_axis_1e18_per_ohm_m_s": {"a": {"300 K": 110, "600 K": 100, "900 K": 100}, "c": {"300 K": 530, "600 K": 530, "900 K": 530}}, "undoped_carriers_of_each_sign_per_cm3": {"300 K": 1.8e+21, "600 K": 1.8e+21, "900 K": 1.8e+21}, "fermi_level_below_the_valence_band_top_eV": {"300 K": [0.74, 0.74, 0.75, 0.84], "600 K": [0.75, 0.75, 0.76, 0.85], "900 K": [0.76, 0.77, 0.77, 0.87]}, "conductivity_mass_in_electron_masses": {"300 K": [0.3, 0.3, 0.3, 0.31], "600 K": [0.3, 0.3, 0.3, 0.32], "900 K": [0.3, 0.3, 0.3, 0.32]}, "seebeck_mass_in_electron_masses": {"300 K": [0.43, 0.43, 0.44, 0.28], "600 K": [0.44, 0.44, 0.43, 0.28], "900 K": [0.42, 0.41, 0.4, 0.27]}, "overlap_of_these_bands_eV": 1.25}, "ground_state": {"method": "r²SCAN+rVV10", "program": "dft", "energy_above_hull_meV_per_atom": 75, "magnetic_order": "none"}, "notes_on_the_results": {"notes": ["The undoped crystal's own electrons and holes change the coefficient by 10 μV/K or more up to 10²¹ per cm³ at 300 K, up to 10²¹ at 600 K and up to 10²¹ at 900 K, and the second set's often at heavier doping and lower temperature too. Those values, of which some even have their sign reversed, hang on the overlap, and on giving electrons and holes the same relaxation time. r²SCAN can close a real gap. HSE06 gives these bands no gap.", "The bands have an overlap of 1.25 eV, against an overlap of 1.34 eV without spin–orbit coupling. A narrow gap or an overlap can change much with the method, and these results with it.", "Within 0.3 eV of their top, the valence bands have maxima at the zone-boundary point k = (0.5, 0, 0.5) (4 valleys). Here k is in the reciprocal axes of the conventional cell. Valleys with a barrier of under 15 meV between them count as one.", "BoltzTraP2 interpolated the bands from 665 k-points that symmetry leaves distinct, and misses further points in and around the overlap by about 6 meV.", "If the real crystal has a gap, even HSE06 may leave it too narrow or closed, since the structure was relaxed without one, which can move the bonds that set it.", "The undoped values hang on the overlap, and the coefficient above all on the assumption that electrons and holes have the same relaxation time. At 300, 600 and 900 K the two sets disagree even in its sign, so the bands alone don't settle it.", "No doping that was calculated gives the coefficient the carriers' own sign, so they have no power factor."]}, "run_times": {"this_property": ["r²SCAN single point, 2 runs (8 atoms): 5 s (45 k-points) and 13 s (8×8×8 k-mesh) on 4 vCPUs (AMD EPYC).", "r²SCAN single point with band energies (8 atoms, 256 k-points, bands at 146 k-points): 11 s on 16 vCPUs (AMD EPYC).", "r²SCAN+SOC single point with band energies, 4 runs (8 atoms, 256 k-points): from 7 s (bands at 27 k-points) to 72 s (bands at 262 k-points) on 16 vCPUs, summing to 2.0 min.", "BoltzTraP2, band interpolation and Boltzmann transport (8 atoms, 6 bands, 665 irreducible k-points): 22 s on 4 vCPUs (AMD EPYC).", "BoltzTraP2, band interpolation and search for valleys (8 atoms, 6 bands, 665 irreducible k-points): 18 s on 4 vCPUs (AMD EPYC).", "Together these used 39 vCPU-minutes."]}}